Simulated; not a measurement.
{"material": "amorphous SiO₂/largely crystalline HfO₂ with an oxide layer of 50% Mg and 50% Ti", "family": "dipole layers between amorphous silica and largely crystalline hafnia", "design": {"dopant": "Mg", "codopant": "Ti", "share": 50}, "added_cations_1e14_per_cm2": {"Mg": 3.63, "Ti": 3.63}, "method": "Learned potentials made this structure. NEP89 quenched the two films, and PET-MAD relaxed them, and then, with every mass set to 25 u, melted the middle of the stack at 5000 K, held it at 3200 K for 4.5 ps, cooled it to 1400 K in 9 ps and then to 100 K, and relaxed it. r²SCAN at 500 eV (PAW, Γ point, dipole correction) then relaxed it for up to 12 steps, towards 0.12 eV/Å. Atoms tagged 0 stayed where the potentials put them, and those tagged 2 moved as one body. The undoped stacks' and crystalline oxides' values were calculated beforehand in the DFT code, with the same PAW files. A threshold shift is the vacuum step of a blank, which is the same stack with a layer of HfO₂, less this stack's.", "check_against_measurements": "This method missed its check: for six elements, differences between mean shifts were 0.32 V off, where 0.25 was allowed and predicting no change gives 0.44. That supports a large change's direction, and not its size. The other quantities are unchecked. Measured with Ti alone, in other stacks: about +0.25 V for 1 nm of its oxide (Maeng et al., Applied Physics Letters 96, 082905, 2010).", "limits": "There is no silicon channel, gate metal or fixed charge, and the layer was put at the interface by hand. The potentials have no explicit long-range electrostatics. PET-MAD's energies favour large dipoles more than r²SCAN's do, so it probably exaggerates differences between layers. The slab's free faces can set its gap. The melt's height is fixed by an assumed volume for each oxide, which the added thickness mostly repeats.", "note": "This is one small glass. Its step scatters from glass to glass by 0.6 to 1.2 V, depending on the layer, so only the mean of many is a prediction. A state's shares are as the DFT code divides it among the atoms, and another division would give other shares.", "zero_of_the_shifts": "The blank only adds HfO₂ to HfO₂, which should shift nothing, yet its vacuum step lies 0.26 ± 0.05 V from that of the stack with no layer, for an unknown cause. So the zero of these shifts is unsure by about that much, and those from the blank were mostly more negative than the measured ones. This layer's mean shift is negative from the blank and positive from the stack with no layer, so the calculation doesn't show which way it moves a threshold.", "threshold_shift_of_all_cells_V": {"mean": -0.203, "standard_error": 0.084, "cells": 128, "mean_from_the_stack_with_no_layer": 0.062}, "r2SCAN": {"vacuum_step_hafnia_less_silica_eV": -0.737, "slab_gap_eV": 2.998, "highest_filled_state_shares": {"O": 0.95, "Si": 0.03, "Hf": 0.0, "Ti": 0.0, "Mg": 0.02}, "lowest_empty_state_shares": {"O": 0.19, "Si": 0.01, "Hf": 0.01, "Ti": 0.79, "Mg": 0.0}, "threshold_shift_V": -0.231, "largest_force_left_eV_per_angstrom": 0.081, "dopants": {"Mg": {"effective_coordination_number": 4.3, "oxygen_bond_angstrom": 2.014, "share_of_its_oxygens_on_Si": 0.79, "share_of_its_oxygens_on_Hf": 0.14}, "Ti": {"effective_coordination_number": 4.53, "oxygen_bond_angstrom": 1.892, "share_of_its_oxygens_on_Si": 0.5, "share_of_its_oxygens_on_Hf": 0.55}}, "Si_O_Si_bridges": 36, "oxygens_on_one_Si": 24, "O_O_bonds": 0}, "structure_from_the_learned_potentials": {"cell_angstrom": [10.5, 10.5, 29.0], "elements": "O O O Si O O Si O O Si Si Si O O Si Si O Si O Si O Si Si Si O O Si O Si O O O Si Si O O Si O O Si O O Si O O O O O O O O O O Si O Si Si O O Si O O O O O O O O Si O O O O Hf Hf O O O O O O O O Hf Hf O O Hf O O O Hf O O O O Hf Hf O O O O Hf O Hf O O O Hf O Hf Hf O O O O O Hf Hf Hf O O O Hf Hf O O Hf O Hf O O O Hf O Hf O O O O Hf O Hf O Ti O O O O Ti O Mg O O Mg O Mg Ti O Mg O Ti O O", "tags": "01101111001111000100001000001101110101111011110100001100111001111000101021211221222121121211111111222211122221221211122112212211122222112112221111111111111111111111", "positions_angstrom": [[9.99, 1.163, 5.565], [6.65, 1.324, 11.232], [0.39, 6.826, 12.689], [6.334, 0.602, 7.355], [10.288, 8.407, 9.568], [7.493, 9.541, 15.931], [1.588, 1.774, 14.187], [0.178, 9.176, 11.959], [8.33, 4.993, 8.057], [7.31, 4.896, 9.322], [10.209, 1.806, 9.436], [4.431, 8.877, 10.078], [8.428, 9.926, 10.789], [0.409, 2.866, 10.388], [10.016, 8.405, 7.946], [2.273, 7.023, 7.175], [2.165, 5.665, 6.277], [6.27, 6.986, 11.228], [5.89, 4.426, 8.641], [10.462, 2.546, 6.354], [2.137, 4.033, 8.346], [7.879, 7.685, 6.132], [7.239, 5.888, 13.704], [8.198, 4.75, 6.441], [9.816, 9.944, 7.445], [5.176, 10.099, 6.803], [4.969, 8.501, 7.025], [7.59, 0.715, 6.336], [2.764, 7.633, 16.712], [7.1, 6.377, 9.962], [8.616, 7.689, 7.569], [7.596, 3.964, 10.611], [1.341, 3.382, 11.551], [9.989, 9.667, 10.61], [2.608, 6.528, 8.7], [5.066, 2.752, 12.597], [9.007, 10.452, 6.12], [0.402, 4.315, 12.489], [3.127, 8.136, 10.787], [7.568, 0.627, 10.102], [2.017, 8.368, 13.572], [3.49, 7.952, 6.58], [1.145, 5.531, 13.32], [8.783, 5.617, 14.105], [8.62, 1.768, 9.63], [4.192, 7.339, 17.469], [8.546, 9.016, 5.368], [6.672, 6.541, 15.122], [6.987, 0.029, 8.72], [0.841, 7.789, 7.224], [8.214, 6.169, 5.598], [1.482, 3.083, 5.993], [5.769, 8.502, 10.992], [7.057, 0.451, 16.593], [6.249, 7.796, 6.287], [5.566, 3.624, 7.242], [2.036, 5.15, 9.486], [7.243, 7.017, 12.546], [0.296, 0.383, 9.947], [2.477, 4.132, 6.761], [10.492, 2.224, 7.937], [7.31, 9.294, 19.993], [2.679, 6.388, 15.71], [4.254, 10.453, 10.22], [8.513, 2.846, 13.081], [5.664, 2.043, 7.555], [4.088, 3.887, 6.614], [4.992, 8.235, 8.614], [0.427, 8.344, 13.362], [6.736, 4.058, 6.194], [0.747, 5.726, 10.156], [9.41, 3.754, 6.011], [3.61, 0.435, 21.618], [8.319, 5.56, 18.284], [2.198, 5.692, 22.103], [2.788, 9.129, 16.167], [9.809, 9.182, 19.096], [8.819, 2.193, 23.583], [8.821, 9.189, 23.584], [4.82, 2.235, 19.528], [1.083, 0.442, 21.818], [6.334, 3.943, 21.818], [0.761, 9.193, 23.63], [4.882, 2.372, 14.613], [10.115, 0.441, 23.21], [3.704, 4.603, 17.652], [10.196, 5.799, 19.482], [2.199, 9.192, 22.104], [6.408, 1.54, 15.557], [8.82, 5.693, 23.585], [6.001, 0.222, 17.779], [9.891, 2.474, 17.037], [10.394, 1.767, 19.02], [9.804, 8.441, 14.487], [7.515, 6.104, 20.008], [8.491, 0.967, 17.325], [3.951, 3.969, 19.571], [5.636, 0.443, 19.679], [8.862, 7.436, 21.626], [3.569, 9.19, 23.576], [8.863, 0.437, 21.627], [0.76, 2.193, 23.631], [8.323, 7.799, 15.696], [4.974, 6.044, 19.637], [0.564, 3.926, 19.448], [6.335, 0.444, 21.818], [3.609, 3.939, 21.62], [1.081, 3.942, 21.815], [4.862, 7.442, 23.205], [2.278, 5.623, 19.994], [7.45, 9.193, 22.111], [2.197, 2.193, 22.103], [2.053, 8.811, 20.061], [6.008, 2.192, 23.631], [7.365, 1.586, 19.94], [4.579, 4.32, 15.322], [6.68, 4.619, 17.539], [4.862, 0.441, 23.204], [10.115, 3.941, 23.209], [2.483, 4.421, 16.042], [2.239, 2.868, 19.868], [1.084, 7.441, 21.817], [6.336, 7.443, 21.82], [5.368, 5.712, 16.732], [4.862, 3.942, 23.204], [6.009, 5.691, 23.632], [9.28, 6.872, 17.079], [3.467, 7.395, 19.455], [4.947, 6.137, 11.581], [7.449, 2.193, 22.11], [3.567, 2.19, 23.574], [3.569, 5.693, 23.575], [0.762, 5.691, 23.63], [10.114, 7.441, 23.209], [1.599, 0.218, 14.242], [0.414, 7.696, 19.525], [3.611, 7.438, 21.618], [4.886, 8.846, 19.658], [6.796, 7.236, 17.773], [8.86, 3.94, 21.627], [7.45, 5.693, 22.112], [6.009, 9.194, 23.631], [8.969, 0.453, 19.455], [6.495, 4.556, 13.216], [9.514, 3.878, 14.321], [1.74, 7.435, 17.98], [4.24, 0.646, 13.817], [0.229, 2.349, 14.942], [4.483, 8.472, 13.906], [3.255, 9.579, 14.431], [2.785, 2.564, 15.057], [3.616, 7.351, 12.602], [0.758, 4.959, 14.801], [8.727, 3.59, 15.847], [4.182, 4.526, 12.201], [2.646, 4.147, 10.806], [4.775, 0.829, 11.845], [7.066, 3.096, 12.093], [1.107, 3.715, 17.413], [1.27, 7.499, 10.672], [9.219, 3.772, 18.395], [6.389, 7.582, 19.506], [2.726, 5.564, 13.07], [1.885, 2.29, 12.618]]}, "structure_after_r2SCAN": {"cell_angstrom": [10.5, 10.5, 29.0], "elements": "O O O Si O O Si O O Si Si Si O O Si Si O Si O Si O Si Si Si O O Si O Si O O O Si Si O O Si O O Si O O Si O O O O O O O O O O Si O Si Si O O Si O O O O O O O O Si O O O O Hf Hf O O O O O O O O Hf Hf O O Hf O O O Hf O O O O Hf Hf O O O O Hf O Hf O O O Hf O Hf Hf O O O O O Hf Hf Hf O O O Hf Hf O O Hf O Hf O O O Hf O Hf O O O O Hf O Hf O Ti O O O O Ti O Mg O O Mg O Mg Ti O Mg O Ti O O", "tags": "01101111001111000100001000001101110101111011110100001100111001111000101021211221222121121211111111222211122221221211122112212211122222112112221111111111111111111111", "positions_angstrom": [[9.99, 1.163, 5.565], [6.816, 1.266, 11.267], [0.749, 6.87, 12.708], [6.334, 0.602, 7.355], [10.38, 8.411, 9.543], [7.932, 9.792, 15.866], [2.058, 1.961, 14.112], [0.408, 9.156, 11.898], [8.33, 4.993, 8.057], [7.31, 4.896, 9.322], [10.289, 1.82, 9.453], [4.549, 8.818, 10.142], [8.564, 9.884, 10.749], [0.486, 2.877, 10.424], [10.016, 8.405, 7.946], [2.273, 7.023, 7.175], [2.165, 5.665, 6.277], [6.433, 6.927, 11.278], [5.89, 4.426, 8.641], [10.462, 2.546, 6.354], [2.137, 4.033, 8.346], [7.879, 7.685, 6.132], [7.58, 5.797, 13.759], [8.198, 4.75, 6.441], [9.816, 9.944, 7.445], [5.176, 10.099, 6.803], [4.969, 8.501, 7.025], [7.59, 0.715, 6.336], [3.242, 7.863, 16.678], [7.167, 6.374, 9.937], [8.616, 7.689, 7.569], [7.667, 3.965, 10.59], [1.491, 3.437, 11.507], [10.137, 9.662, 10.597], [2.608, 6.528, 8.7], [5.324, 2.86, 12.481], [9.007, 10.452, 6.12], [0.642, 4.353, 12.534], [3.279, 8.012, 10.825], [7.668, 0.572, 10.088], [2.309, 8.508, 13.611], [3.49, 7.952, 6.58], [1.405, 5.551, 13.399], [9.154, 5.536, 13.975], [8.699, 1.741, 9.638], [4.725, 7.624, 17.345], [8.546, 9.016, 5.368], [7.104, 6.589, 15.134], [6.987, 0.029, 8.72], [0.841, 7.789, 7.224], [8.214, 6.169, 5.598], [1.482, 3.083, 5.993], [5.924, 8.428, 10.996], [7.575, 0.704, 16.558], [6.249, 7.796, 6.287], [5.566, 3.624, 7.242], [2.01, 5.178, 9.45], [7.475, 6.846, 12.529], [0.409, 0.403, 9.933], [2.477, 4.132, 6.761], [10.492, 2.224, 7.937], [7.992, 9.572, 19.95], [3.035, 6.619, 15.694], [4.374, 10.388, 10.355], [8.849, 2.747, 12.94], [5.664, 2.043, 7.555], [4.088, 3.887, 6.614], [4.992, 8.235, 8.614], [0.74, 8.407, 13.354], [6.736, 4.058, 6.194], [0.723, 5.74, 10.134], [9.41, 3.754, 6.011], [4.326, 0.705, 21.585], [8.955, 5.781, 18.233], [2.914, 5.962, 22.07], [3.237, 9.36, 16.129], [10.482, 9.376, 19.106], [9.535, 2.463, 23.55], [9.536, 9.459, 23.551], [5.457, 2.517, 19.519], [1.799, 0.712, 21.785], [7.05, 4.214, 21.785], [1.477, 9.463, 23.597], [5.395, 2.673, 14.57], [10.83, 0.712, 23.177], [4.164, 4.864, 17.659], [10.854, 5.994, 19.386], [2.915, 9.462, 22.07], [6.893, 1.789, 15.539], [9.536, 5.964, 23.552], [6.569, 0.5, 17.791], [10.43, 2.651, 16.97], [10.969, 1.997, 19.0], [10.069, 8.534, 14.417], [8.184, 6.417, 19.956], [9.055, 1.126, 17.288], [4.544, 4.222, 19.53], [6.261, 0.738, 19.692], [9.578, 7.706, 21.593], [4.285, 9.46, 23.543], [9.578, 0.707, 21.594], [1.476, 2.463, 23.598], [8.628, 7.971, 15.718], [5.648, 6.327, 19.408], [1.122, 4.072, 19.387], [7.051, 0.714, 21.785], [4.325, 4.209, 21.587], [1.797, 4.212, 21.782], [5.578, 7.712, 23.172], [2.989, 5.954, 20.003], [8.166, 9.463, 22.078], [2.913, 2.463, 22.07], [2.727, 9.082, 20.042], [6.724, 2.462, 23.598], [8.024, 1.844, 19.911], [5.033, 4.524, 15.426], [7.269, 4.86, 17.595], [5.578, 0.711, 23.17], [10.83, 4.211, 23.176], [2.958, 4.653, 15.989], [2.863, 3.124, 19.83], [1.8, 7.711, 21.784], [7.051, 7.714, 21.787], [5.869, 5.894, 16.865], [5.578, 4.212, 23.171], [6.725, 5.962, 23.599], [9.798, 6.975, 16.884], [4.112, 7.693, 19.385], [5.153, 6.064, 11.697], [8.165, 2.463, 22.077], [4.283, 2.46, 23.54], [4.285, 5.963, 23.542], [1.478, 5.961, 23.597], [10.83, 7.711, 23.176], [2.07, 0.403, 14.131], [1.063, 7.902, 19.615], [4.327, 7.708, 21.585], [5.565, 9.103, 19.626], [7.426, 7.55, 17.68], [9.575, 4.21, 21.594], [8.165, 5.963, 22.079], [6.725, 9.464, 23.598], [9.574, 0.639, 19.403], [6.872, 4.353, 13.496], [9.806, 3.801, 14.208], [2.319, 7.686, 18.012], [4.712, 0.843, 13.92], [0.674, 2.447, 14.862], [4.802, 8.619, 13.758], [3.662, 9.773, 14.386], [3.24, 2.832, 14.895], [3.823, 7.348, 12.691], [1.073, 5.025, 14.879], [9.113, 3.55, 15.787], [4.252, 4.472, 12.05], [2.718, 4.264, 10.726], [4.962, 0.871, 11.906], [7.317, 3.028, 12.071], [1.671, 3.836, 17.375], [1.377, 7.481, 10.706], [9.795, 3.982, 18.298], [7.07, 7.878, 19.436], [2.988, 5.517, 13.151], [2.241, 2.41, 12.504]]}, "run_times": ["melt and quench of 2 cells with the learned potential PET-MAD, 64 runs (164 atoms): 3,174 to 5,339 s each on 4 vCPUs (AMD EPYC, Intel Xeon).", "r²SCAN relaxation, 128 runs (164 atoms): 105 to 850 s each on 16 vCPUs (AMD EPYC, Intel Xeon).", "HSE06 single point, 4 runs (164 atoms): 424 to 1,184 s each on 16 vCPUs (AMD EPYC, Intel Xeon)."]}